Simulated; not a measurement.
{"formula": "Ba3MgU2O9", "space_group": "P-3m1", "property": "electric field gradients and quadrupole couplings", "method": {"name": "r²SCAN+U (U = 1 eV on uranium)", "program": "dft", "known_error": "In our tests on 74 crystals, none a known magnet or with a U, 83 quadrupole couplings lay typically 10% from the measured ones, but small ones can be far off, and in four salts with nearly degenerate d orbitals Fe's Mössbauer splittings were mostly 1.6 to 3 times too large."}, "notes": ["The gradients are for atoms at rest. Vzz is the tensor's principal value of largest size. A coupling is the size of eQVzz/h, for the isotope's tabulated quadrupole moment Q (Stone, IAEA, INDC(NDS)-0833, 2021). A site's number counts its element's sites in the structure's order.", "Spin–orbit coupling is left out, which can move the gradients at and beside U. In our tests it moved some heavy elements' by next to nothing, and Bi's in Bi₂Se₃ by over half.", "The gradients are those of the magnetic state, whose order, uneven filling of the orbitals or slight distortion can give a site a gradient or an asymmetry that the structure's symmetry forbids. Where it makes a site's atoms differ, the largest is given. An NQR line leaves out the hyperfine field of that order, which would split it.", "The remaining notes are on the crystal's structure and ground state.", "The ground state's moments on uranium are the spins alone, without the orbital moments that spin–orbit coupling brings. The real moments on uranium, and their order, may be quite different, or they may vanish.", "In our tests on UO₂, CeO₂ and CeF₃, the gap in r²SCAN+U was about 1 to 3 eV too narrow (against the measured gaps in Chen and Kaltsoyannis, J. Phys. Chem. C 126, 11426, 2022; Lukens et al., Chemical Science, 2023; and Itoh et al., Journal of Luminescence, 2009).", "With spin–orbit coupling a gap in r²SCAN+U is usually too narrow, so it needn't be nearer the real one than the gap without.", "r²SCAN+U can choose the wrong magnetic order, or give one to a crystal that really has none."], "caution": "The crystal's structure or ground state is in some doubt; see the notes after the results.", "structure": {"cell": {"a": 6.034, "c": 7.456}, "sites": [["Ba", "1a", 0, 0, 0], ["Ba", "2d", "1/3", "2/3", 0.3485], ["Mg", "1b", 0, 0, 0.5], ["U", "2d", "1/3", "2/3", 0.8213], ["O", "3e", 0.5, 0, 0], ["O", "6i", 0.1665, 0.8335, 0.6649]], "relaxed_in": "r²SCAN+U (U = 1 eV on uranium)", "starting_structure": "a calculated one from the Alexandria database"}, "values": {"sites": {"Ba1": {"Vzz_1e21_V_per_m2": -3.24, "asymmetry": 0.0, "isotope": "137Ba", "quadrupole_coupling_size_MHz": 18.5, "highest_NQR_line_MHz": 9.24}, "Ba2": {"Vzz_1e21_V_per_m2": 2.67, "asymmetry": 0.0, "isotope": "137Ba", "quadrupole_coupling_size_MHz": 15.2, "highest_NQR_line_MHz": 7.61}, "Mg": {"Vzz_1e21_V_per_m2": 0.016, "asymmetry": 0.0, "Vzz_axis": "along c", "isotope": "25Mg", "quadrupole_coupling_size_MHz": 0.078, "highest_NQR_line_MHz": 0.024}, "U": {"Vzz_1e21_V_per_m2": null}, "O1": {"Vzz_1e21_V_per_m2": -0.57, "asymmetry": 0.63, "isotope": "17O", "quadrupole_coupling_size_MHz": 0.353, "highest_NQR_line_MHz": 0.099}, "O2": {"Vzz_1e21_V_per_m2": -1.07, "asymmetry": 0.17, "isotope": "17O", "quadrupole_coupling_size_MHz": 0.661, "highest_NQR_line_MHz": 0.197}}}, "ground_state": {"method": "r²SCAN+U", "program": "dft", "energy_above_hull_meV_per_atom": 0, "magnetic_order": "antiferromagnetic"}, "notes_on_the_results": {"notes": ["In 10²¹ V/m², Vzz comes out as −2.27 (asymmetry 0.00) at U. That isn't given as a value, since the f shell may be partly filled, and this calculation can't be relied on for which of its orbitals are filled.", "The remaining notes are on the crystal's structure and ground state.", "One compound that might be among its lowest competing phases, Ba₁₇U₁₁O₄₂ (from the Materials Project, space group P-1, with 70 atoms in its primitive cell), went uncalculated, so the energy above the hull may be too low.", "The electrons with a U may settle in several states, and this is the lowest that a search found in this cell."]}, "run_times": {"this_property": ["r²SCAN+U single point with electric field gradients (15 atoms, 144 k-points, spin-polarised): 3.5 min on 4 vCPUs (Intel Xeon)."]}}